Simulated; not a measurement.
{"formula": "LiSrAl3N4", "space_group": "P-1", "property": "an insulator's gap by GW with its levels iterated, and r²SCAN's screening held", "method": {"name": "evGW₀, starting from the crystal as relaxed in r²SCAN", "program": "VASP 6.6.1; our DFT code", "as_run": ["evGW₀, by VASP on top of our DFT code's G₀W₀, on the structure that r²SCAN relaxed in our DFT code, without spin–orbit coupling or phonons. The levels in G are iterated, while the orbitals and the screening stay r²SCAN's."], "by_quantity": ["band gap, least direct gap: evGW₀"], "in_general": "The quasiparticle levels are put back into the Green's function until they reproduce themselves, while the orbitals and the screening stay r²SCAN's. That suits s and p semiconductors, and fails where r²SCAN's bands are poor. Spin–orbit coupling and phonons are left out. On nine simple solids it missed measured gaps, with phonons' effect removed, by 0.1 eV on average and 0.4 at worst. Our DFT code calculates the first step and VASP the further cycles. Our own scripts extrapolate the first step in plane waves and k-points, add the cycles' change, and interpolate onto denser bands."}, "notes": ["evGW₀, by VASP on top of our DFT code's G₀W₀, on the structure that r²SCAN relaxed in our DFT code, without spin–orbit coupling or phonons. The levels in G are iterated, while the orbitals and the screening stay r²SCAN's."], "structure": {"cell": {"a": 5.838, "b": 7.473, "c": 9.917, "alpha": 83.63, "beta": 76.83, "gamma": 79.59}, "sites": [["Li", "2i", 0.0313, 0.1738, 0.3881], ["Li", "2i", 0.2897, 0.3203, 0.8552], ["Sr", "2i", 0.4762, 0.1159, 0.1283], ["Sr", "2i", 0.4957, 0.366, 0.3727], ["Al", "2i", 0.031, 0.939, 0.1244], ["Al", "2i", 0.0524, 0.4543, 0.6232], ["Al", "2i", 0.0635, 0.7035, 0.8669], ["Al", "2i", 0.3216, 0.057, 0.6003], ["Al", "2i", 0.325, 0.5597, 0.1019], ["Al", "2i", 0.3318, 0.7915, 0.3525], ["N", "2i", 0.1144, 0.4171, 0.2202], ["N", "2i", 0.1263, 0.145, 0.9957], ["N", "2i", 0.1507, 0.6324, 0.4716], ["N", "2i", 0.1589, 0.9093, 0.7387], ["N", "2i", 0.3018, 0.7908, 0.1674], ["N", "2i", 0.331, 0.2952, 0.6438], ["N", "2i", 0.3373, 0.0228, 0.4117], ["N", "2i", 0.3488, 0.5686, 0.9075]], "relaxed_in": "r²SCAN", "starting_structure": "a calculated one from the Materials Project"}, "values": {"band_gap_by_evGW₀_in_eV": 4.95, "least_direct_gap_by_evGW₀_in_eV": 5.3}, "notes_on_the_results": {"notes": ["Band gap by evGW₀: 4.95 eV, indirect, from a point near k = (0.13, 0.33, 0.5) to the zone-boundary point k = (0.5, 0.5, 0.5). The least direct gap is 5.30 eV, at a point near k = (0.24, 0.41, 0.56). Here k is in the reciprocal axes of the conventional cell.", "Between the two edge states r²SCAN gives a gap of 3.45 eV, one step of GW from it gives 4.78 and evGW₀ gives 4.95.", "One step keeps only the share Z of the correction, 0.78 at the top and 0.83 at the bottom, and iterating the levels restores part of the rest.", "Convergence: the first step is our DFT code's, extrapolated in its k-mesh and basis, with a remainder that is fitted to higher cutoffs in small cells. What the cycles add to it is VASP's, on 4 k-points with the screening cut off at 100 eV. The numerical error is about ±0.11 eV, its largest part from the first step's extrapolations."], "on_the_method": {"caveats": ["The numerical error is about ±0.11 eV, its largest part from the first step's extrapolations."], "uncertainty_of_the_calculation": {"band gap": "0.11 eV"}}}, "run_times": {"this_calculation": ["Our DFT code, G₀W₀@r²SCAN quasiparticle energies with their ground state, 2 runs (36 atoms): 26 s (8 k-points, 1,022 bands, 100 eV screening cutoff) and 50 s (2 k-points, 2,121 bands, 165 eV screening cutoff) on 16 vCPUs (Intel Xeon).", "Our DFT code, G₀W₀@r²SCAN quasiparticle energies with their ground state, 2 runs (36 atoms): 49 s (16 k-points, 1,022 bands, 100 eV screening cutoff) and 2.0 min (2 k-points, 4,066 bands, 260 eV screening cutoff) on 60 vCPUs (AMD EPYC).", "Our DFT code, G₀W₀@r²SCAN quasiparticle energies with their ground state, 2 runs (36 atoms, 2 k-points): 34 s (1,022 bands, 100 eV screening cutoff) and 67 s (1,142 bands, 105 eV screening cutoff) on 4 vCPUs (Intel Xeon).", "Our DFT code, r²SCAN single point with band energies (36 atoms, 30 k-points, bands at 8 k-points): 30 s on 16 vCPUs (Intel Xeon)."]}}